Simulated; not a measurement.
{"formula": "MgGa2Se2S2", "space_group": "R-3m", "property": "orbital make-up of the electronic states", "method": {"name": "r²SCAN+rVV10, with Löwdin's projections of the states", "program": "our DFT code", "known_error": "In our tests on 61 crystals, our DFT code and VASP agreed within 0.05 eV on a centre and 1 point on a share nine times in ten, but another choice of orbitals often changes a share by 10 to 60% of itself, and typically moves a centre by 0.1 eV, or by 0.3 for an early metal's d and 0.7 for a metal's p."}, "notes": ["Our DFT code projects the states on free atoms' orbitals, made orthogonal by Löwdin's method, and our own script averages over energy, so counts and shares are approximate.", "A shell's centre is the mean energy of the middle 80% of its filled states, over all its element's atoms, and its marks are the means around their 10% and 90% points. Its count includes its share of the bonds, so a formally empty shell has one too.", "Energies are from the valence-band top, and states are counted down to −17 eV. A shell may have gaps between its marks, so its centre is a mean and needn't be a level. Weight in a distant band can pull a mark far out, and the centre too.", "The shares of the highest filled and the lowest empty state are means over any states that are degenerate with them. Those within 0.3 eV can differ, since a flatter band nearby can outweigh that state.", "The rest of the states lies in shells that aren't named, such as most elements' outer s, or in no orbital, as between the atoms. Most metals' empty p shells aren't projected on, so their neighbours' counts and shares take in part of that weight.", "These states are calculated without spin–orbit coupling, which would split Se 4p.", "The remaining notes are on the crystal's structure and ground state.", "The gap in r²SCAN+rVV10 is typically 20 to 30% too narrow, by our tests."], "values": {"filled_shells": {"Ga 4s": {"electrons_per_atom": 1.0, "centre_eV": -7.32, "lower_mark_eV": -13.4, "upper_mark_eV": -4.4}, "Ga 4p": {"electrons_per_atom": 1.7, "centre_eV": null, "lower_mark_eV": null, "upper_mark_eV": -1.8}, "Se 4p": {"electrons_per_atom": 4.4, "centre_eV": -2.76, "lower_mark_eV": -5.9, "upper_mark_eV": -1.1}, "S 3p": {"electrons_per_atom": 5.1, "centre_eV": -1.97, "lower_mark_eV": -4.5, "upper_mark_eV": -0.4}}, "shares_within_0.3_eV_of_the_valence_band_top_percent": {"S 3p": 88, "Se 4p": 9, "Ga 4p": 1, "the rest": 2}, "shares_within_0.3_eV_of_the_conduction_band_bottom_percent": {"Ga 4s": 42, "Se 4p": 15, "Ga 4p": 13, "S 3p": 5, "the rest": 25}, "shares_of_the_highest_filled_state_percent": {"S 3p": 86, "Se 4p": 11, "Ga 4p": 1, "the rest": 2}, "shares_of_the_lowest_empty_state_percent": {"Ga 4s": 44, "Ga 4p": 13, "Se 4p": 11, "S 3p": 4, "the rest": 28}}, "structure": {"cell": {"a": 3.806, "c": 37.604}, "sites": [["Mg", "3a", 0, 0, 0], ["Ga", "6c", 0, 0, 0.2401], ["Se", "6c", 0, 0, 0.1227], ["S", "6c", 0, 0, 0.2982]], "relaxed_in": "r²SCAN+rVV10", "starting_structure": "a calculated one, made by putting other elements into a structure from the Materials Project or the Crystallography Open Database and relaxing it with the learned potential PET-OMat"}, "ground_state": {"method": "r²SCAN+rVV10", "program": "our DFT code", "energy_above_hull_meV_per_atom": 0, "magnetic_order": "none"}, "notes_on_the_results": {"notes": ["Part of Ga 4p lies far down, among the s bands, which pull its lower mark down to −13.0 eV, and can pull its centre too, which comes out at −5.75 eV, so neither is given as a value."]}, "run_times": {"this_property": ["Our DFT code, r²SCAN+rVV10 single point with density of states (7 atoms, 8×8×8 k-mesh, 17×17×17 k-mesh for the density of states): 19 s on 16 vCPUs (AMD EPYC)."]}}